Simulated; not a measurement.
{"series": "Loss of an alkene from OtBu in Sn(OtBu)Z3, in the gas", "what_changes": "the ligand Z, which stays", "about": "These values are gathered from the members' own records, and the series may have further members that aren't given here. A pair of members is compared in the methods that have both. The methods disagree on it if two put it in opposite orders, each by more than any stated margin, and it's otherwise too close to tell if one is within that margin. Signs are counted likewise. A percentage is null where the mean size is within the margin. Agreement between methods doesn't show that they're right.", "quantities": [{"quantity": "the reaction's enthalpy at 298 K, in kJ/mol", "methods_and_checks": ["Single points, in Gaussian bases, on PBE0-D3(BJ) structures, with shared vibrational and spin–orbit terms. CCSD(T) is in a triple-zeta basis, with MP2's correction to quadruple zeta. A member may never have been made. The check that follows covers only the members that are marked as within it. On 16 measured enthalpies of reductive elimination (of H2, CH4, SiH4 or a halogen, mostly from groups 13 and 14), ωB97M-V is off by a mean of 11 kJ/mol (3.7%), and passes the marks that were set beforehand."], "members": [{"member": "SnH3(OtBu) (Z = H)", "ωB97M-V": 59.8, "PBE0-D3(BJ)": 63.4, "r²SCAN-D4": 60.8, "ωB97M(2)": 62.0, "CCSD(T)": 59.2}, {"member": "SnMe3(OtBu) (Z = Me)", "ωB97M-V": 61.5, "PBE0-D3(BJ)": 64.2, "r²SCAN-D4": 61.5, "ωB97M(2)": 63.0, "CCSD(T)": 60.6}, {"member": "SnCl3(OtBu) (Z = Cl)", "ωB97M-V": 68.2, "PBE0-D3(BJ)": 71.8, "r²SCAN-D4": 69.1, "ωB97M(2)": 71.3, "CCSD(T)": 68.3}, {"member": "Sn(OtBu)4 (Z = OtBu, tert-butoxo)", "ωB97M-V": 71.2, "PBE0-D3(BJ)": 72.3, "r²SCAN-D4": 69.8, "ωB97M(2)": 72.1}], "agreement": {"margin": 4.0, "all methods": {"on_each_member's_sign": {"agree": 4, "disagree": 0}, "on_each_pair's_order": {"agree": 4, "disagree": 0, "too_close_to_tell": 2}}, "PBE0-D3(BJ) against ωB97M-V": {"on_each_member's_sign": {"agree": 4, "disagree": 0}, "on_each_pair's_order": {"agree": 4, "disagree": 0, "too_close_to_tell": 2}, "mean_difference": 2.75, "mean_absolute_difference_as_percent_of_the_mean_size": 4.2, "mean_absolute_difference_in_changes_between_members_as_percent_of_their_mean_size": 20.5}, "r²SCAN-D4 against ωB97M-V": {"on_each_member's_sign": {"agree": 4, "disagree": 0}, "on_each_pair's_order": {"agree": 4, "disagree": 0, "too_close_to_tell": 2}, "mean_difference": 0.125, "mean_absolute_difference_as_percent_of_the_mean_size": 1.3, "mean_absolute_difference_in_changes_between_members_as_percent_of_their_mean_size": 19.8}, "ωB97M(2) against ωB97M-V": {"on_each_member's_sign": {"agree": 4, "disagree": 0}, "on_each_pair's_order": {"agree": 4, "disagree": 0, "too_close_to_tell": 2}, "mean_difference": 1.92, "mean_absolute_difference_as_percent_of_the_mean_size": 3.0, "mean_absolute_difference_in_changes_between_members_as_percent_of_their_mean_size": 17.8}, "CCSD(T) against ωB97M-V": {"on_each_member's_sign": {"agree": 3, "disagree": 0}, "on_each_pair's_order": {"agree": 2, "disagree": 0, "too_close_to_tell": 1}, "mean_difference": -0.467, "mean_absolute_difference_as_percent_of_the_mean_size": 0.8, "mean_absolute_difference_in_changes_between_members_as_percent_of_their_mean_size": 11.9}}}, {"quantity": "the saddle point's enthalpy over the separate reactants at 298 K, in kJ/mol", "methods_and_checks": ["Single points, in Gaussian bases, on PBE0-D3(BJ) structures, with shared vibrational and spin–orbit terms. CCSD(T) is in a triple-zeta basis, with MP2's correction to quadruple zeta. A member may never have been made. The check that follows covers only the members that are marked as within it. A check on 9 measured activation energies (of β-hydride elimination from alkyls of B, Al and Ga, and of the decay of SiH4, Si2H6 and GeH4) missed its marks, as only 5 gave a saddle in PBE0. With ωB97M-V added for such saddles, 9 of the same cases give one, and ωB97M-V is off by a mean of 10 kJ/mol (6.3%), and most on Si2H6, whose saddle lies under its products. Its changes between like molecules are 83% off, and too few are clear for a verdict."], "members": [{"member": "SnH3(OtBu) (Z = H)", "ωB97M-V": 244.9, "PBE0-D3(BJ)": 234.6, "r²SCAN-D4": 219.1, "ωB97M(2)": 244.0, "CCSD(T)": 248.5}, {"member": "SnMe3(OtBu) (Z = Me)", "ωB97M-V": 250.2, "PBE0-D3(BJ)": 240.7, "r²SCAN-D4": 227.2, "ωB97M(2)": 249.4, "CCSD(T)": 252.3}, {"member": "SnCl3(OtBu) (Z = Cl)", "ωB97M-V": 212.0, "PBE0-D3(BJ)": 203.1, "r²SCAN-D4": 186.1, "ωB97M(2)": 211.5, "CCSD(T)": 218.8}, {"member": "Sn(OtBu)4 (Z = OtBu, tert-butoxo)", "ωB97M-V": 236.3, "PBE0-D3(BJ)": 226.7, "r²SCAN-D4": 211.1, "ωB97M(2)": 235.3}], "agreement": {"margin": 4.0, "all methods": {"on_each_member's_sign": {"agree": 4, "disagree": 0}, "on_each_pair's_order": {"agree": 5, "disagree": 0, "too_close_to_tell": 1}}, "PBE0-D3(BJ) against ωB97M-V": {"on_each_member's_sign": {"agree": 4, "disagree": 0}, "on_each_pair's_order": {"agree": 6, "disagree": 0}, "mean_difference": -9.58, "mean_absolute_difference_as_percent_of_the_mean_size": 4.1, "mean_absolute_difference_in_changes_between_members_as_percent_of_their_mean_size": 3.5}, "r²SCAN-D4 against ωB97M-V": {"on_each_member's_sign": {"agree": 4, "disagree": 0}, "on_each_pair's_order": {"agree": 6, "disagree": 0}, "mean_difference": -25.0, "mean_absolute_difference_as_percent_of_the_mean_size": 10.6, "mean_absolute_difference_in_changes_between_members_as_percent_of_their_mean_size": 7.5}, "ωB97M(2) against ωB97M-V": {"on_each_member's_sign": {"agree": 4, "disagree": 0}, "on_each_pair's_order": {"agree": 6, "disagree": 0}, "mean_difference": -0.8, "mean_absolute_difference_as_percent_of_the_mean_size": 0.3, "mean_absolute_difference_in_changes_between_members_as_percent_of_their_mean_size": 1.3}, "CCSD(T) against ωB97M-V": {"on_each_member's_sign": {"agree": 3, "disagree": 0}, "on_each_pair's_order": {"agree": 2, "disagree": 0, "too_close_to_tell": 1}, "mean_difference": 4.17, "mean_absolute_difference_as_percent_of_the_mean_size": 1.8, "mean_absolute_difference_in_changes_between_members_as_percent_of_their_mean_size": 12.3}}}]}